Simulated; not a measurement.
{"formula": "Mg4Pt5Ga", "space_group": "P4/mmm", "property": "relaxed structure and formation energy", "method": {"name": "r²SCAN", "program": "our DFT code", "known_error": "On alloys and other crystals with few anions or none in our tests, it missed measured formation enthalpies by 0.05 eV per atom and volumes by 1.5% on average. Its competing phases and elements may have used any of our builds. Put on one zero, their energies agreed within 0.13 meV per atom in nine of ten, but about one magnetic run in fifty ended in another state."}, "notes": ["A learned potential took the relaxation's first steps, and DFT finished it. No distortion of lower symmetry was looked for, except any that an order of spins or orbitals brings, so the crystal may be unstable against one.", "The values with spin–orbit coupling rest on a further run, with no atom moved. All the others leave it out. In our tests on six compounds, our DFT code and VASP differed by 0.01 eV per atom on average in the coupling's effect on the formation energy.", "The hull is built from a list of measured and predicted phases of these elements, in the same method. Most of those were relaxed by a learned potential and then loosely by DFT, which in a few left the potential's cell as it was.", "In our tests the cohesive energies of 22 transition metals missed by 0.4 eV per atom on average, and a compound carries its elements' errors in proportion.", "The states at the Fermi level are averaged over about 0.1 eV.", "A label such as Mg1 counts that element's sites, in the structure's order.", "The formation energy is relative to hcp Mg, fcc Pt and α-Ga.", "Our list of phases has no other structure of this formula, so none was compared."], "structure": {"cell": {"a": 2.957, "c": 17.548}, "sites": [["Mg", "2g", 0, 0, 0.1002], ["Mg", "2g", 0, 0, 0.3008], ["Pt", "1c", 0.5, 0.5, 0], ["Pt", "2h", 0.5, 0.5, 0.2007], ["Pt", "2h", 0.5, 0.5, 0.4089], ["Ga", "1b", 0, 0, 0.5]], "relaxed_in": "r²SCAN", "before_relaxation": {"source": "a calculated one from the Alexandria database", "space_group": "P4/mmm", "cell": {"a": 2.948, "c": 18.09}, "sites": [["Mg", "2g", 0, 0, 0.1002], ["Mg", "2g", 0, 0, 0.3004], ["Pt", "1c", 0.5, 0.5, 0], ["Pt", "2h", 0.5, 0.5, 0.2008], ["Pt", "2h", 0.5, 0.5, 0.4076], ["Ga", "1b", 0, 0, 0.5]]}}, "values": {"formation_energy_eV_per_atom": -0.854, "energy_above_hull_meV_per_atom": 30, "cohesive_energy_eV_per_atom": 4.66, "band_gap_eV": 0.0, "states_at_fermi_level_per_eV_per_atom": 0.27, "unenhanced_sommerfeld_coefficient_mJ_per_K2_per_mol_of_atoms": 0.64, "density_g_per_cm3": 12.36, "volume_Å3_per_atom": 15.34, "magnetic_order": "none", "formation_energy_with_spin_orbit_eV_per_atom": -0.816, "band_gap_with_spin_orbit_eV": 0.0, "states_at_fermi_level_with_spin_orbit_per_eV_per_atom": 0.27, "dimensions_of_bonding": 3, "is_polar": false, "nearest_neighbours_Å": {"Pt–Ga": 2.63, "Mg–Pt": 2.73}, "neighbours": {"Mg1": "8 Pt at 2.73 Å and 4 Mg at 2.96 Å [cuboctahedron]", "Mg2": "8 Pt (4 at 2.73 and 4 at 2.82 Å) and 4 Mg at 2.96 Å [cuboctahedron]", "Pt1": "8 Mg at 2.73 Å and 4 Pt at 2.96 Å [cuboctahedron]", "Pt2": "8 Mg at 2.73 Å and 4 Pt at 2.96 Å [cuboctahedron]", "Pt3": "4 Ga at 2.63 Å, 4 Mg at 2.82 Å and 4 Pt at 2.96 Å", "Ga": "8 Pt at 2.63 Å and 4 Ga at 2.96 Å [distorted cuboctahedron]"}, "shortest_distances_of_other_pairs_Å": {"Mg–Ga": 3.5}, "lowest_mixture_of_other_formulas": [{"formula": "Mg5Pt6Ga", "space_group": "Immm", "share_of_atoms": 0.6, "formation_energy_eV_per_atom": -0.889, "structure_is_from": "Alexandria"}, {"formula": "Mg3Pt4Ga", "space_group": "I4/mmm", "share_of_atoms": 0.4, "formation_energy_eV_per_atom": -0.876, "structure_is_from": "Alexandria"}], "energy_above_that_mixture_meV_per_atom": 30}, "notes_on_the_results": {"notes": ["The relaxed crystal is itself among the listed phases, one from Alexandria.", "No lower state came from starting with parallel spins."]}, "run_times": {"relaxation_and_ground_state": ["The learned potential PET-MAD, first guess at the structure, which DFT may not use (10 atoms): 11 s on 4 vCPUs (AMD EPYC).", "Our DFT code, r²SCAN single point, 5 runs (10 atoms): from 9 s (196 k-points, light settings) to 18 s (576 k-points) on 4 vCPUs (AMD EPYC), summing to 66 s.", "Our DFT code, r²SCAN relaxation (10 atoms, 324 k-points, 5 steps): 13 s on 16 vCPUs (Intel Xeon).", "Our DFT code, r²SCAN single point with band energies (10 atoms, 507 k-points, bands at 169 k-points): 11 s on 16 vCPUs (AMD EPYC).", "Our DFT code, r²SCAN single point with density of states (10 atoms, 162 k-points, 1,296-point k-mesh for the density of states): 18 s on 4 vCPUs (AMD EPYC).", "Our DFT code, r²SCAN+SOC single point with density of states (10 atoms, 162 k-points, 1,296-point k-mesh for the density of states): 22 s on 16 vCPUs (AMD EPYC).", "Together these used 19 vCPU-minutes."]}}